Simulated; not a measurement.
{"formula": "YRh3Ga2", "space_group": "P6/mmm", "property": "orbital make-up of the electronic states", "method": {"name": "r²SCAN, with Löwdin's projections of the states", "program": "our DFT code", "known_error": "In our tests on 61 crystals, our DFT code and VASP agreed within 0.05 eV on a centre and 1 point on a share nine times in ten, but another choice of orbitals often changes a share by 10 to 60% of itself, and typically moves a centre by 0.1 eV, or by 0.3 for an early metal's d and 0.7 for a metal's p."}, "notes": ["Our DFT code projects the states on free atoms' orbitals, made orthogonal by Löwdin's method, and our own script averages over energy, so counts and shares are approximate.", "A shell's centre is the mean energy of the middle 80% of its filled states, over all its element's atoms, and its marks are the means around their 10% and 90% points. Its count includes its share of the bonds, so a formally empty shell has one too.", "Energies are from the Fermi level, and states are counted down to −12 eV, or −17 for Y 4d, Ga 4s and Ga 4p. A shell may have gaps between its marks, so its centre is a mean and needn't be a level. Weight in a distant band can pull a mark far out, and the centre too.", "Densities of states are of both spins, and are converged to about 5%, except beside narrow peaks and in dips. Those at the Fermi level are averaged over about 0.1 eV, so beside a steep edge they take in its tail.", "The rest of the states lies in shells that aren't named, such as most elements' outer s, or in no orbital, as between the atoms. Most metals' empty p shells aren't projected on, so their neighbours' counts and shares take in part of that weight.", "The d shell of Y is wide enough to take in part of the neighbours' states, so its weight in the filled states and at the Fermi level can be too high."], "structure": {"cell": {"a": 5.561, "c": 3.772}, "sites": [["Y", "1a", 0, 0, 0], ["Rh", "3g", 0.5, 0, 0.5], ["Ga", "2c", "1/3", "2/3", 0]], "relaxed_in": "r²SCAN", "starting_structure": "a calculated one from the Alexandria database"}, "values": {"filled_shells": {"Y 4d": {"electrons_per_atom": 1.8, "centre_eV": -2.37, "lower_mark_eV": -6.1, "upper_mark_eV": -0.5}, "Rh 4d": {"electrons_per_atom": 8.4, "centre_eV": -2.38, "lower_mark_eV": -4.5, "upper_mark_eV": -0.8}, "Ga 4s": {"electrons_per_atom": 1.1, "centre_eV": -7.1, "lower_mark_eV": -8.8, "upper_mark_eV": -2.8}, "Ga 4p": {"electrons_per_atom": 2.1, "centre_eV": -3.38, "lower_mark_eV": -6.0, "upper_mark_eV": -0.8}}, "states_at_the_fermi_level_per_eV_per_atom": 0.51, "mean_states_per_eV_per_atom_in_ranges_from_the_fermi_level": {"−1.5 to 0 eV": 1.04, "−0.3 to 0 eV": 0.57, "0 to 0.3 eV": 0.4, "0 to 1.5 eV": 0.38}, "shares_at_the_fermi_level_percent": {"Rh 4d": 51, "Ga 4p": 22, "Y 4d": 15, "Ga 4s": 2, "the rest": 10}, "states_at_the_fermi_level_per_eV_per_atom_of_its_element": {"Y 4d": 0.46, "Rh 4d": 0.51, "Ga 4s": 0.035, "Ga 4p": 0.33}}, "ground_state": {"method": "r²SCAN", "program": "our DFT code", "energy_above_hull_meV_per_atom": 16, "magnetic_order": "none"}, "notes_on_the_results": {"notes": ["Within 1.5 eV of the Fermi level the density of states, per eV and atom and averaged over about 0.1 eV, is highest (1.78) at −1.15 eV. Within 1.5 eV of the Fermi level it is lowest (0.23) at +0.85 eV."]}, "run_times": {"this_property": ["Our DFT code, r²SCAN single point with density of states (6 atoms, 640 k-points, 3,332-point k-mesh for the density of states): 31 s on 4 vCPUs (AMD EPYC)."]}}